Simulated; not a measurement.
{"series": "Interstitials at interface 1, in a stack of monoclinic HfO₂(010) between Pt(111) electrodes, by the element", "what_changes": "the element", "about": "These values are gathered from the members' own records, and the series may have further members that aren't given here. A pair of members is compared in the methods that have both. The methods disagree on it if two put it in opposite orders, each by more than any stated margin, and it's otherwise too close to tell if one is within that margin. Signs are counted likewise. A percentage is null where the mean size is within the margin. Agreement between methods doesn't show that they're right.", "quantities": [{"quantity": "the formation energy at the electrode's Fermi level, with atoms from their elements, in eV", "methods_and_checks": ["Plane-wave PAW DFT, with waves that fade out about a cutoff of 510 eV and end at 561, a shifted 2×2×1 k-mesh and 0.2 eV of Gaussian smearing, extrapolated to none. The meta-GGA r²SCAN relaxed all the atoms, and so did the screened hybrid HSE06 for a defect that was put over 3.5 Å into the oxide. The other values, with the meta-GGA LAK's and the GGA PBEsol's, are single points on r²SCAN's structures. Each functional's last run had a search for lower electronic states, and a free spin unless a note says otherwise. A hybrid gives the oxide the widest gap of these, and is the least suited to the metal. Against 10 measured barriers for electrons, in stacks with stoichiometric interfaces, HSE06 was 1.34 eV off on average (42% of their size), mostly too low. That failed our check, as it did no better between like cases than predicting no change. Against 8 measured barriers for electrons, in stacks with oxidised interfaces, HSE06 was 0.80 eV off on average (25% of their size), mostly too low. That failed our check, as it did no better between like cases than predicting no change. A defect's shift of the barrier had the measured sign in 9 of 9 cases in HSE06, as a median over sites, though 7 of those medians were under 0.1 eV. No formation energy or size of a shift was checked. The cell is neutral, so any charge on the defect comes from the electrodes, whose Fermi level sets it. Every value is for this cell's 9.4 × 10¹³ defects per cm², with no correction to a lone defect. Inside the oxide that density favours smaller charges, lowers a positive defect's levels and raises a negative one's. No value has vibrations or temperature."], "members": [{"member": "F, 1.9 Å from the electrode's outer plane at interface 1", "note": "With a free spin HSE06 makes a false magnet of this electrode (0.34 μB on its average atom), so its values here have no spin. With a free spin LAK makes a false magnet of this electrode (0.29 μB on its average atom), so its values here have no spin.", "HSE06": -3.03, "LAK": -3.37, "r²SCAN": -3.42, "PBEsol": -3.15}, {"member": "H, 1.7 Å from the electrode's outer plane at interface 1", "note": "With a free spin HSE06 makes a false magnet of this electrode (0.34 μB on its average atom), so its values here have no spin. With a free spin LAK makes a false magnet of this electrode (0.29 μB on its average atom), so its values here have no spin.", "HSE06": -0.36, "LAK": -0.14, "r²SCAN": -0.3, "PBEsol": -0.4}, {"member": "N, 1.2 Å from the electrode's outer plane at interface 1", "note": "The defect's forces on r²SCAN's structure reach 0.7 eV/Å in HSE06, so a relaxation of its own would lower that energy. With a free spin HSE06 makes a false magnet of this electrode (0.34 μB on its average atom), so its values here have no spin. With a free spin LAK makes a false magnet of this electrode (0.29 μB on its average atom), so its values here have no spin.", "HSE06": 0.37, "LAK": 0.58, "r²SCAN": 0.29, "PBEsol": 0.04}, {"member": "O, 1.9 Å from the electrode's outer plane at interface 1", "note": "With a free spin HSE06 makes a false magnet of this electrode (0.34 μB on its average atom), so its values here have no spin. With a free spin LAK makes a false magnet of this electrode (0.29 μB on its average atom), so its values here have no spin.", "HSE06": -2.2, "LAK": -2.29, "r²SCAN": -2.53, "PBEsol": -2.52}], "agreement": {"margin": 0.05, "all methods": {"on_each_member's_sign": {"agree": 3, "disagree": 0, "too_close_to_tell": 1}, "on_each_pair's_order": {"agree": 6, "disagree": 0}}, "LAK against HSE06": {"on_each_member's_sign": {"agree": 4, "disagree": 0}, "on_each_pair's_order": {"agree": 6, "disagree": 0}, "mean_difference": 0.0, "mean_absolute_difference_as_percent_of_the_mean_size": 14.4, "mean_absolute_difference_in_changes_between_members_as_percent_of_their_mean_size": 16.4}, "r²SCAN against HSE06": {"on_each_member's_sign": {"agree": 4, "disagree": 0}, "on_each_pair's_order": {"agree": 6, "disagree": 0}, "mean_difference": -0.185, "mean_absolute_difference_as_percent_of_the_mean_size": 14.4, "mean_absolute_difference_in_changes_between_members_as_percent_of_their_mean_size": 13.3}, "PBEsol against HSE06": {"on_each_member's_sign": {"agree": 3, "disagree": 0, "too_close_to_tell": 1}, "on_each_pair's_order": {"agree": 6, "disagree": 0}, "mean_difference": -0.203, "mean_absolute_difference_as_percent_of_the_mean_size": 13.6, "mean_absolute_difference_in_changes_between_members_as_percent_of_their_mean_size": 8.9}}}, {"quantity": "the shift of the electron barrier at the nearer interface, in eV", "methods_and_checks": ["Plane-wave PAW DFT, with waves that fade out about a cutoff of 510 eV and end at 561, a shifted 2×2×1 k-mesh and 0.2 eV of Gaussian smearing, extrapolated to none. The meta-GGA r²SCAN relaxed all the atoms, and so did the screened hybrid HSE06 for a defect that was put over 3.5 Å into the oxide. The other values, with the meta-GGA LAK's and the GGA PBEsol's, are single points on r²SCAN's structures. Each functional's last run had a search for lower electronic states, and a free spin unless a note says otherwise. A hybrid gives the oxide the widest gap of these, and is the least suited to the metal. Against 10 measured barriers for electrons, in stacks with stoichiometric interfaces, HSE06 was 1.34 eV off on average (42% of their size), mostly too low. That failed our check, as it did no better between like cases than predicting no change. Against 8 measured barriers for electrons, in stacks with oxidised interfaces, HSE06 was 0.80 eV off on average (25% of their size), mostly too low. That failed our check, as it did no better between like cases than predicting no change. A defect's shift of the barrier had the measured sign in 9 of 9 cases in HSE06, as a median over sites, though 7 of those medians were under 0.1 eV. No formation energy or size of a shift was checked. The cell is neutral, so any charge on the defect comes from the electrodes, whose Fermi level sets it. Every value is for this cell's 9.4 × 10¹³ defects per cm², with no correction to a lone defect. Inside the oxide that density favours smaller charges, lowers a positive defect's levels and raises a negative one's. No value has vibrations or temperature."], "members": [{"member": "F, 1.9 Å from the electrode's outer plane at interface 1", "note": "With a free spin HSE06 makes a false magnet of this electrode (0.34 μB on its average atom), so its values here have no spin. With a free spin LAK makes a false magnet of this electrode (0.29 μB on its average atom), so its values here have no spin.", "HSE06": 0.08, "LAK": 0.08, "r²SCAN": 0.08, "PBEsol": 0.07}, {"member": "H, 1.7 Å from the electrode's outer plane at interface 1", "note": "With a free spin HSE06 makes a false magnet of this electrode (0.34 μB on its average atom), so its values here have no spin. With a free spin LAK makes a false magnet of this electrode (0.29 μB on its average atom), so its values here have no spin.", "HSE06": -0.05, "LAK": -0.04, "r²SCAN": -0.04, "PBEsol": -0.04}, {"member": "N, 1.2 Å from the electrode's outer plane at interface 1", "note": "The defect's forces on r²SCAN's structure reach 0.7 eV/Å in HSE06, so a relaxation of its own would lower that energy. With a free spin HSE06 makes a false magnet of this electrode (0.34 μB on its average atom), so its values here have no spin. With a free spin LAK makes a false magnet of this electrode (0.29 μB on its average atom), so its values here have no spin.", "HSE06": 0.05, "LAK": 0.04, "r²SCAN": 0.03, "PBEsol": 0.02}, {"member": "O, 1.9 Å from the electrode's outer plane at interface 1", "note": "With a free spin HSE06 makes a false magnet of this electrode (0.34 μB on its average atom), so its values here have no spin. With a free spin LAK makes a false magnet of this electrode (0.29 μB on its average atom), so its values here have no spin.", "HSE06": 0.25, "LAK": 0.23, "r²SCAN": 0.22, "PBEsol": 0.2}], "agreement": {"margin": 0.02, "all methods": {"on_each_member's_sign": {"agree": 3, "disagree": 0, "too_close_to_tell": 1}, "on_each_pair's_order": {"agree": 6, "disagree": 0}}, "LAK against HSE06": {"on_each_member's_sign": {"agree": 4, "disagree": 0}, "on_each_pair's_order": {"agree": 6, "disagree": 0}, "mean_difference": -0.005, "mean_absolute_difference_as_percent_of_the_mean_size": 9.3, "mean_absolute_difference_in_changes_between_members_as_percent_of_their_mean_size": 10.8}, "r²SCAN against HSE06": {"on_each_member's_sign": {"agree": 4, "disagree": 0}, "on_each_pair's_order": {"agree": 6, "disagree": 0}, "mean_difference": -0.01, "mean_absolute_difference_as_percent_of_the_mean_size": 14.0, "mean_absolute_difference_in_changes_between_members_as_percent_of_their_mean_size": 15.1}, "PBEsol against HSE06": {"on_each_member's_sign": {"agree": 3, "disagree": 0, "too_close_to_tell": 1}, "on_each_pair's_order": {"agree": 6, "disagree": 0}, "mean_difference": -0.02, "mean_absolute_difference_as_percent_of_the_mean_size": 23.3, "mean_absolute_difference_in_changes_between_members_as_percent_of_their_mean_size": 21.5}}}]}